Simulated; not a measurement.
{"formula": "Zn2(O2)F4", "space_group": "Cm", "property": "orbital make-up of the electronic states", "method": {"name": "r²SCAN+rVV10, with Löwdin's projections of the states", "program": "our DFT code", "known_error": "In our tests on 61 crystals, our DFT code and VASP agreed within 0.05 eV on a centre and 1 point on a share nine times in ten, but another choice of orbitals often changes a share by 10 to 60% of itself, and typically moves a centre by 0.1 eV, or by 0.3 for an early metal's d and 0.7 for a metal's p."}, "notes": ["Our DFT code projects the states on free atoms' orbitals, made orthogonal by Löwdin's method, and our own script averages over energy, so counts and shares are approximate.", "A shell's centre is the mean energy of the middle 80% of its filled states, over all its element's atoms, and its marks are the means around their 10% and 90% points. Its count includes its share of the bonds, so a formally empty shell has one too.", "What a shell has below the lowest energy that is counted, as in the 2s bands of N, O and F, is left out, so its count can be short.", "In our tests against measurement (in arXiv:1505.05245 and arXiv:2007.11150), r²SCAN put the d states of Zn and Cd 1.6 to 3.2 eV too high.", "Energies are from the valence-band top, and states are counted down to −12 eV, or −17 for Zn 3d. A shell may have gaps between its marks, so its centre is a mean and needn't be a level. Weight in a distant band can pull a mark far out, and the centre too.", "The shares of the highest filled and the lowest empty state are means over any states that are degenerate with them. Those within 0.3 eV can differ, since a flatter band nearby can outweigh that state.", "The rest of the states lies in shells that aren't named, such as most elements' outer s, or in no orbital, as between the atoms. Most metals' empty p shells aren't projected on, so their neighbours' counts and shares take in part of that weight.", "The remaining notes are on the crystal's structure and ground state.", "Where the moments lie on non-metals, the gap in r²SCAN+rVV10 can be far narrower than a hybrid functional's.", "r²SCAN+rVV10 can choose the wrong magnetic order, or give one to a crystal that really has none."], "caution": "The crystal's structure or ground state is in some doubt; see the notes after the results.", "structure": {"cell": {"a": 5.417, "b": 3.119, "c": 11.936, "beta": 90.59}, "sites": [["Zn", "2a", 0, 0, 0], ["Zn", "2a", 0.3263, 0, 0.6624], ["O", "2a", 0.015, 0, 0.2825], ["O", "2a", 0.9763, 0, 0.3813], ["F", "2a", 0.3315, 0, 0.9204], ["F", "2a", 0.6578, 0, 0.582], ["F", "2a", 0.6686, 0, 0.0804], ["F", "2a", 0.9948, 0, 0.742]], "relaxed_in": "r²SCAN+rVV10", "starting_structure": "a calculated one from the Alexandria database"}, "values": {"filled_shells": {"Zn 3d": {"electrons_per_atom": 10.0, "centre_eV": -4.59, "lower_mark_eV": -6.2, "upper_mark_eV": -2.4}, "O 2p": {"electrons_per_atom": 3.7, "centre_eV": -4.68, "lower_mark_eV": -7.3, "upper_mark_eV": -0.2}, "F 2p": {"electrons_per_atom": 5.8, "centre_eV": -4.32, "lower_mark_eV": -6.4, "upper_mark_eV": -2.1}}, "shares_within_0.3_eV_of_the_valence_band_top_percent": {"O 2p": 99, "F 2p": 1}, "shares_within_0.3_eV_of_the_conduction_band_bottom_percent": {"O 2p": 98, "the rest": 2}, "shares_of_the_highest_filled_state_percent": {"O 2p": 100}, "shares_of_the_lowest_empty_state_percent": {"O 2p": 98, "the rest": 2}}, "ground_state": {"method": "r²SCAN+rVV10", "program": "our DFT code", "energy_above_hull_meV_per_atom": 71, "magnetic_order": "antiferromagnetic"}, "notes_on_the_results": {"notes": ["The remaining notes are on the crystal's structure and ground state.", "In its magnetic order, a distortion strains the crystal by up to 0.4% and shifts atoms by up to 0.09 Å, which is averaged out in the structure that is given."]}, "run_times": {"this_property": ["Our DFT code, r²SCAN+rVV10 single point with density of states (16 atoms, 120 k-points, 990-point k-mesh for the density of states, spin-polarised): 2.8 min on 16 vCPUs (AMD EPYC)."]}}